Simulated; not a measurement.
{"material": "amorphous Sr₀.₆La₀.₄O₁.₂ on 4H-SiC", "family": "amorphous insulators on GaN and silicon carbide", "design": {"channel": "4H-SiC", "host": "Sr", "guest": "La", "share": 0.4, "nitrogen": 0}, "what": "band alignment of amorphous Sr₀.₆La₀.₄O₁.₂ on 4H-SiC(0001)", "method": "The line-up is the mean of 10 stacks in r²SCAN, and the insulator's edges are the median of 6 vibrating cells in dielectric-dependent PBE0. All were quenched with the learned potential PET-MAD. The channel's edges are HSE06's, with spin–orbit coupling. The code is our DFT code, but for the channel's lattice and spin–orbit shift and the permittivity, which are VASP's. The interfaces are abrupt, with no interlayer. A stack has a gap if r²SCAN gives it over 0.3 eV at its one k-point. The others are averaged in, and the barriers are unsound if they are the majority. The optical permittivity is from r²SCAN in VASP.", "check_against_measurements": {"summary": "Barriers for holes were compared with 18 photoemission values from three groups, mostly of simple oxides on GaN. A change of insulator within one group's values was 0.63 eV off, against 1.03 eV for predicting no change, but among the metal oxides alone it was hardly better than predicting no change. Barriers for electrons failed the same check (1.6 eV off, no better than no change), and oxynitrides, the interface's own dipole and the other properties are unchecked.", "properties": {"barrier for holes": {"bar": "missed, with an error in a change of 0.63 eV, where 0.5 was allowed and predicting no change gives 1.03", "least_change_taken_as_resolved": "0.65 eV"}}, "failed": {"barrier for electrons": "an error in a change of 1.63 eV, against a bar of 0.50 and 1.60 for predicting no change"}}, "known_limit": "Against 12 measured cases on GaN and SiC, ten of this method's conduction edges were within about 0.8 eV, as often high as low. MgO's was about 3 eV too low, and that of an oxide of Al and Ti 1.5 eV too high. So a change in the barrier for electrons between insulators was no better than predicting none.", "caveats": ["By our own rule, a cell is partly crystallised if its cations' strongest Bragg peak is over half a perfect crystal's. Glassy ones have 0.15 to 0.4 of it, and some lie between.", "The hybrid's gaps of these glasses can miss those of real films by about 2 eV either way. Silica's is 9.9 eV against a measured 8.9 (Afanas'ev and Stesmans, 2000), and MgO's barriers on GaN are 2.3 eV for holes and 0.1 for electrons, against a measured 1.2 and 2.8 (Supardan and colleagues, 2019)."], "percent_of_stacks_with_a_gap": 100.0, "channel_gap_ev": 3.137, "values": {"electron_barrier_ev": -0.53, "hole_barrier_ev": 1.847, "insulator_gap_ev": 4.453, "density_g_cm3": 4.773, "optical_permittivity": 3.471}, "standard_errors_of_sampling": {"electron_barrier_ev": 0.163, "hole_barrier_ev": 0.146, "insulator_gap_ev": 0.072, "density_g_cm3": 0.04, "optical_permittivity": 0.015}, "partly_crystallised_but_counted_with_the_rest": {"stacks": "2 of 10", "cells_of_the_glass": "0 of 6"}, "definitions": "The barrier for holes is the channel's valence edge less the insulator's, and that for electrons is the insulator's conduction edge less the channel's. By our own rule, the glass's valence edge passes over one filled level for every 20 anions, which in oxides usually puts it 0.2 to 0.7 eV under the highest, and with nitrogen can put it further. Its conduction edge passes over up to as many empty levels that are spread over fewer than ten atoms.", "run_times": ["r²SCAN and HSE06 on the channel's crystal in our DFT code (8 atoms): 8 s on 16 vCPUs (Intel Xeon).", "melt, quench and vibrations of the glass with PET-MAD, 6 runs (99 atoms): 1,492 to 2,119 s each on 4 vCPUs (AMD EPYC).", "r²SCAN relaxation of the glass in our DFT code, 6 runs (99 atoms): 334 to 785 s each on 16 vCPUs (AMD EPYC, Intel Xeon).", "levels of the glass in our DFT code, once with HSE06 and twice with dielectric-dependent PBE0, 6 runs (99 atoms): 349 to 978 s each on 16 vCPUs (AMD EPYC, Intel Xeon).", "melt and quench of the insulator on the channel with PET-MAD, 10 runs (268 atoms): 1,048 to 1,860 s each on 16 vCPUs (AMD EPYC).", "r²SCAN relaxation of the stack in our DFT code, 10 runs (364 atoms): 319 to 863 s each on 16 vCPUs (Intel Xeon)."]}